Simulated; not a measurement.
{"formula": "CaMgTi2O6", "space_group": "C2/c", "property": "band gap under pressure", "method": {"name": "r²SCAN, from cells of slightly less and more volume with the shape and atoms relaxed, at 0 K", "program": "dft", "known_error": "In our tests of r²SCAN on nine mostly stiff crystals without moments, the gap's dE/d ln V was on average 1.0 eV from the measured one and its dE/dP 7 meV per GPa, though a soft crystal's error per GPa can be many times that."}, "notes": ["The remaining notes are on the crystal's structure and ground state.", "In a wide-gap oxide of Ti, V, Nb, Ta, Mo or W, the gap in r²SCAN is typically 0 to 15% below the measured edge of absorption, by our tests."], "caution": "Some of these results are doubtful; see the notes after them.", "structure": {"cell": {"a": 10.336, "b": 8.922, "c": 5.662, "beta": 106.51}, "sites": [["Ca", "4e", 0, 0.1945, 0.25], ["Mg", "4e", 0, 0.5807, 0.25], ["Ti", "8f", 0.2135, 0.0995, 0.7732], ["O", "8f", 0.1047, 0.4009, 0.1301], ["O", "8f", 0.1356, 0.0235, 0.0054], ["O", "8f", 0.1399, 0.2727, 0.668]], "relaxed_in": "r²SCAN", "starting_structure": "a calculated one from the Open Quantum Materials Database"}, "values": {"gap_slope_with_pressure_meV_per_GPa": null, "gap_slope_with_log_volume_eV": null, "least_direct_gap_slope_with_log_volume_eV": null, "hydrostatic_bulk_modulus_GPa": 67.1}, "ground_state": {"method": "r²SCAN", "program": "dft", "energy_above_hull_meV_per_atom": 71, "band_gap_eV": 4.53, "magnetic_order": "none"}, "notes_on_the_results": {"notes": ["With 2% less and more volume (steps of 0.02 in ln V), and the shape and atoms relaxed, the pressure changes by +1.66 and −1.02 GPa, which is a bulk modulus of 67.1 GPa. Each 1% of volume changes a by 0.37%, b by 0.42% and c by 0.49%, and the angles too.", "The r²SCAN gap changes by −18 meV when squeezed and by −11 meV when stretched. Those make no single slope. The squeezed side alone gives a dE/d ln V of 0.89 eV and the stretched side −0.53, and neither counts as a result.", "The least direct gap changes by −30 meV when squeezed and by +19 meV when stretched. Those make no single slope. The squeezed side alone gives a dE/d ln V of 1.51 eV and the stretched side 0.93, and neither counts as a result.", "The remaining notes are on the crystal's structure and ground state.", "Started from a learned potential's guess instead, DFT relaxes the crystal into another form, with space group C2/c and 12.27 Å³ per atom, which is 8 meV per atom lower, and which the energy above the hull doesn't count."]}, "run_times": {"this_property": ["r²SCAN relaxation in a fixed cell, 9 runs (20 atoms, 168 k-points): from 5 s (1 step) to 49 s (6 steps) on 16 vCPUs, summing to 3.9 min.", "r²SCAN single point with band energies, 3 runs (20 atoms): from 4 s (36 k-points, bands at 60 k-points) to 16 s (45 k-points, bands at 59 k-points) on 16 vCPUs, summing to 35 s.", "Together these used 71 vCPU-minutes."]}}